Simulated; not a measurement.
{"formula": "Sr2NbO4", "space_group": "I4/mmm", "property": "electron–phonon coupling and superconductivity", "method": {"name": "An attempt at harmonic phonons and their coupling to the electrons by linear response in r²SCAN, without spin–orbit coupling", "program": "dft", "known_error": "In our tests, several metals that have been made had an imaginary phonon in PBEsol, and of the 48 that didn't, three had one in r²SCAN."}, "notes": ["The run wasn't on the structure given, but on the one to which it relaxes again in r²SCAN without moments.", "The remaining notes are on the crystal's structure and ground state.", "Without a U, r²SCAN can turn an insulating oxide or halide with moments into a metal.", "r²SCAN can give a metal moments that are too large, or that the real one lacks, and can choose the wrong order."], "structure": {"cell": {"a": 4.006, "c": 12.738}, "sites": [["Sr", "4e", 0, 0, 0.3532], ["Nb", "2a", 0, 0, 0], ["O", "4c", 0, 0.5, 0], ["O", "4e", 0, 0, 0.1635]], "relaxed_in": "r²SCAN", "starting_structure": "a calculated one from the Alexandria database"}, "values": {"electron_phonon_coupling_lambda": null, "superconducting_temperature_K": null}, "ground_state": {"method": "r²SCAN", "program": "dft", "energy_above_hull_meV_per_atom": 28, "magnetic_order": "antiferromagnetic"}, "notes_on_the_results": {"notes": ["No value is given. The ground state has moments, which a run in PBEsol didn't keep, and this calculation is of the crystal without them.", "In r²SCAN it has an imaginary harmonic phonon, of 4.9i meV at q = (0.5, 0.5, 0) in the reciprocal axes of the cell that is given. The crystal may distort, or be held by its atoms' own motion, or the functional may be wrong. A mode this small can also come from too few k-points. In that phonon, O has 93% of the atoms' mean square displacement. That displacement is 76% in the plane of a and b and 24% along c. Of the mean square motion between O and its nearest neighbours (Nb), nearly all is across the bonds."]}, "run_times": {"this_property": ["r²SCAN single point, 2 runs (7 atoms): 6 s (100 k-points) and 20 s (864 k-points) on 4 vCPUs (Intel Xeon).", "r²SCAN relaxation (7 atoms, 400 k-points, 6 steps): 24 s on 4 vCPUs (Intel Xeon).", "r²SCAN relaxation (7 atoms, 864 k-points, 6 steps): 11 s on 16 vCPUs (Intel Xeon).", "r²SCAN DFPT electron–phonon coupling with its ground state, Boltzmann resistivity and Eliashberg equations, stopped early after an imaginary phonon (7 atoms, 432 k-points, 16-point q-mesh): 95 s on 60 vCPUs (Intel Xeon).", "Together these used 1.7 vCPU-hours."]}}